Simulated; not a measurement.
{"formula": "Cu2ScO4", "space_group": "C2/c", "property": "surface energy and band edges", "of": {"face": "(1 1 0)", "termination": "half a plane of Cu, with ScO at 0.59 Å beneath it as cut"}, "method": {"name": "r²SCAN on a slab, with HSE06 for the band edges that are marked so", "program": "dft", "known_error": "Magnets with a gap are untested, and on ten faces of other crystals ionisation energies were on average 0.8 eV too low in r²SCAN and 0.4 eV off in HSE06, and up to 1.7 and 1.1 too low."}, "notes": ["The slab was started in the crystal's magnetic order, and no other was tried at the face.", "The band edges given are the crystal's own.", "The surface stress is rough: in our test on one face of a metal, it went from 0.8 to 1.9 N/m with the mesh and the thickness.", "The moments are sizes, for each element's outermost atoms, however deep those lie. Each is within a sphere whose radius is about 0.4 of its atom's shortest bond, so a change in that bond at the face changes the value by that alone.", "The cut leaves half of one plane on each side, and a face that ends in a whole plane can have very different values.", "The cut breaks 20.5 Sc–O (2.20 to 2.32 Å) and 6.8 Cu–O (1.82 to 1.85 Å) bonds per nm², for the two new faces together.", "The slab's atoms weren't shaken in DFT, so any distortion that orders the orbitals at the face may have been missed. In our tests with a U on six faces whose ions have a choice of orbitals, shaking lowered two surface energies, by 12 and 23%.", "The slab is bare and stoichiometric. A learned potential (PET-OMat) chose its cut and starting positions, from which r²SCAN relaxed it, with its middle held. A reconstruction may have been missed.", "The remaining notes are on the crystal's structure and ground state.", "r²SCAN can choose the wrong magnetic order, or give one to a crystal that really has none."], "caution": "Some of these results are doubtful; see the notes after them.", "structure": {"cell": {"a": 7.529, "b": 9.366, "c": 5.391, "beta": 133.38}, "sites": [["Cu", "4a", 0, 0, 0], ["Cu", "4c", 0.25, 0.25, 0], ["Sc", "4e", 0, 0.3735, 0.25], ["O", "8f", 0.1613, 0.1799, 0.2172], ["O", "8f", 0.1965, 0.4262, 0.0949]], "relaxed_in": "r²SCAN", "starting_structure": "a calculated one from the Materials Project", "slab": {"atoms": 140, "thickness_A": 23.6, "surface_cell": {"a": 5.39, "b": 10.85, "gamma": 91.2}}}, "values": {"surface_energy_J_per_m2": 1.84, "ionisation_energy_eV": 6.2, "electron_affinity_eV": 5.74, "ionisation_energy_hse06_eV": 7.91, "electron_affinity_hse06_eV": 5.99, "work_function_eV": 5.82, "gap_at_face_eV": 0.0, "tensile_surface_stress_averaged_over_directions_N_per_m": -0.2, "outer_atoms_move_out_from_slab_middle_A": {"Cu": -0.14}, "moment_within_spheres_of_topmost_atoms_μB": {"Cu": 0.31}, "their_moment_within_spheres_in_the_crystal_μB": {"Cu": 0.0}}, "ground_state": {"method": "r²SCAN", "program": "dft", "energy_above_hull_meV_per_atom": 4, "magnetic_order": "antiferromagnetic"}, "notes_on_the_results": {"notes": ["Relaxing moves O atoms by up to 1.5 Å, so the values are of a face that has rearranged, and may no longer end as it was cut.", "The slab has next to no gap. That may be because its faces have states of their own, but also because its d or f electrons have filled other orbitals than in the crystal, so all its values are doubtful.", "HSE06 was run on a mesh that is coarse for a slab with no gap, so its band edges are less sure.", "HSE06 changes the step in potential across the face by 0.6 eV, far more than usual, so its band edges are less sure.", "Another cut of this face, which the learned potential puts about as low or lower, wasn't calculated to the end or failed a check.", "The remaining notes are on the crystal's structure and ground state.", "Without a U, the gap in r²SCAN of a compound with moments on an open d shell can be several times too narrow."]}, "run_times": {"this_property": ["The learned potential PET-OMat, first guess at the structure, which DFT may not use (28 atoms): 10 s on 4 vCPUs (Intel Xeon).", "The learned potential PET-OMat, screening and relaxations of candidate slabs, 4 runs: from 1.7 min (at most 96 atoms, 1 face) to 4.0 min (at most 191 atoms, 6 faces) on 16 vCPUs, summing to 11 min.", "r²SCAN single point, 12 runs (spin-polarised): from 33 s (28 atoms, 144 k-points) to 17 min (140 atoms, 18 k-points, cell with vacuum) on 16 vCPUs, summing to 1.8 h.", "r²SCAN single point (140 atoms, 55 k-points, spin-polarised, cell with vacuum): 10 min on 32 vCPUs (AMD EPYC).", "r²SCAN single point, 2 runs (spin-polarised): 4 s (28 atoms, 135 k-points) and 10 s (140 atoms, 9 k-points, cell with vacuum) on one H100 GPU.", "r²SCAN single point, 2 runs (spin-polarised): 2.6 min (28 atoms, 770 k-points) and 5.5 min (140 atoms, 9 k-points, cell with vacuum) on 16 vCPUs (AMD EPYC).", "r²SCAN single point (28 atoms, 144 k-points, spin-polarised): 97 s on 4 vCPUs (Intel Xeon 6975P-C).", "r²SCAN relaxation in a fixed cell (140 atoms, 6 k-points, spin-polarised, cell with vacuum, 7 steps): 12 min on 16 vCPUs (Intel Xeon).", "r²SCAN relaxation in a fixed cell (140 atoms, 6 k-points, spin-polarised, cell with vacuum, 10 steps): 22 s on one H100 GPU.", "r²SCAN relaxation in a fixed cell, 6 runs (spin-polarised, cell with vacuum): from 3.9 min (84 atoms, 15 k-points, 8 steps) to 18 min (224 atoms, 6 k-points, 7 steps) on 16 vCPUs (AMD EPYC), summing to 54 min.", "r²SCAN relaxation in a fixed cell (224 atoms, 6 k-points, spin-polarised, cell with vacuum, 6 steps): 8.3 min on 32 vCPUs (AMD EPYC).", "r²SCAN single point with band energies, 6 runs (spin-polarised): from 10 s (28 atoms, 32 k-points, bands at 1 k-point) to 36 min (224 atoms, 9 k-points, bands at 14 k-points, cell with vacuum) on 16 vCPUs, summing to 1.7 h.", "HSE06 single point with band energies (28 atoms, 32 k-points, bands at 5 k-points, spin-polarised): 1.9 min on 16 vCPUs (AMD EPYC).", "HSE06 single point (84 atoms, 6 k-points, spin-polarised, cell with vacuum): 14 min on 16 vCPUs (AMD EPYC).", "HSE06 single point (84 atoms, 8 k-points, spin-polarised, cell with vacuum): 20 min on 32 vCPUs (AMD EPYC).", "Together these used 104 vCPU-hours and 35 s of an H100.", "These runs were for 5 cuts of its faces together."]}}